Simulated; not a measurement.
{"formula": "Ti5AuSn3", "space_group": "Ima2", "property": "orbital make-up of the electronic states", "method": {"name": "r²SCAN, with Löwdin's projections of the states", "program": "our DFT code", "known_error": "In our tests on 61 crystals, our DFT code and VASP agreed within 0.05 eV on a centre and 1 point on a share nine times in ten, but another choice of orbitals often changes a share by 10 to 60% of itself, and typically moves a centre by 0.1 eV, or by 0.3 for an early metal's d and 0.7 for a metal's p."}, "notes": ["Our DFT code projects the states on free atoms' orbitals, made orthogonal by Löwdin's method, and our own script averages over energy, so counts and shares are approximate.", "A shell's centre is the mean energy of the middle 80% of its filled states, over all its element's atoms, and its marks are the means around their 10% and 90% points. Its count includes its share of the bonds, so a formally empty shell has one too.", "Energies are from the Fermi level, and states are counted down to −12 eV, or −17 for Ti 3d, Sn 5s and Sn 5p. A shell may have gaps between its marks, so its centre is a mean and needn't be a level. Weight in a distant band can pull a mark far out, and the centre too.", "Densities of states are of both spins, and are converged to about 5%, except beside narrow peaks and in dips. Those at the Fermi level are averaged over about 0.1 eV, so beside a steep edge they take in its tail.", "The rest of the states lies in shells that aren't named, such as most elements' outer s, or in no orbital, as between the atoms. Most metals' empty p shells aren't projected on, so their neighbours' counts and shares take in part of that weight.", "These states are calculated without spin–orbit coupling, which would split Au 5d and Sn 5p.", "The remaining notes are on the crystal's structure and ground state.", "r²SCAN can give a metal moments that are too large, or that the real one lacks, and can choose the wrong order."], "caution": "The crystal's structure or ground state is in some doubt; see the notes after the results.", "structure": {"cell": {"a": 11.3, "b": 14.356, "c": 8.263}, "sites": [["Ti", "4a", 0, 0, 0], ["Ti", "4b", 0.25, 0.0161, 0.4425], ["Ti", "4b", 0.25, 0.1334, 0.8361], ["Ti", "4b", 0.25, 0.646, 0.3869], ["Ti", "8c", 0.0164, 0.1409, 0.5772], ["Ti", "8c", 0.1239, 0.1661, 0.2205], ["Ti", "8c", 0.1282, 0.6661, 0.7201], ["Au", "8c", 0.1241, 0.5196, 0.2181], ["Sn", "4a", 0, 0, 0.3376], ["Sn", "4b", 0.25, 0.0031, 0.1032], ["Sn", "4b", 0.25, 0.2027, 0.5198], ["Sn", "4b", 0.25, 0.6809, 0.0387], ["Sn", "8c", 0.0023, 0.1904, 0.9103]], "relaxed_in": "r²SCAN", "starting_structure": "a calculated one from the Materials Project"}, "values": {"filled_shells": {"Ti 3d": {"electrons_per_atom": 3.0, "centre_eV": -1.42, "lower_mark_eV": -4.6, "upper_mark_eV": -0.3}, "Au 5d": {"electrons_per_atom": 9.6, "centre_eV": -5.35, "lower_mark_eV": -6.5, "upper_mark_eV": -3.5}, "Sn 5s": {"electrons_per_atom": 1.4, "centre_eV": -7.94, "lower_mark_eV": -9.4, "upper_mark_eV": -4.4}, "Sn 5p": {"electrons_per_atom": 3.2, "centre_eV": -2.89, "lower_mark_eV": -5.8, "upper_mark_eV": -1.1}}, "states_at_the_fermi_level_per_eV_per_atom": 0.68, "mean_states_per_eV_per_atom_in_ranges_from_the_fermi_level": {"−1.5 to 0 eV": 0.87, "−0.3 to 0 eV": 0.75, "0 to 0.3 eV": 0.75, "0 to 1.5 eV": 1.01}, "shares_at_the_fermi_level_percent": {"Ti 3d": 87, "Sn 5p": 4, "Au 5d": 2, "the rest": 7}, "states_at_the_fermi_level_per_eV_per_atom_of_its_element": {"Ti 3d": 1.06, "Au 5d": 0.11, "Sn 5s": 0.008, "Sn 5p": 0.081}}, "ground_state": {"method": "r²SCAN", "program": "our DFT code", "energy_above_hull_meV_per_atom": 5, "magnetic_order": "ferrimagnetic", "kind_of_order_is_decided_in_this_method": false}, "notes_on_the_results": {"notes": ["Within 1.5 eV of the Fermi level the density of states, per eV and atom and averaged over about 0.1 eV, is highest (1.60) at the upper end of that range. Within 1.5 eV of the Fermi level it is lowest (0.66) at the lower end of that range.", "The remaining notes are on the crystal's structure and ground state.", "The crystal's relaxation began in space group P6_3/mcm with 18 atoms in the primitive cell, and didn't keep that symmetry.", "The magnetic order is undecided, since the lowest states are too close to rank with confidence."]}, "run_times": {"this_property": ["Our DFT code, r²SCAN single point with density of states (36 atoms, 6×6×6 k-mesh, 10×10×10 k-mesh for the density of states, spin-polarised): 49 min on 16 vCPUs (AMD EPYC)."]}}